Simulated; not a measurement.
{"fragment": "Ru(EtCp)(dmpd)", "formula": "RuC14H20", "covered_by": "NH*, 10 in the cell, or 5.9 a nm²", "abbreviations": {"dmpd": "2,4-dimethylpentadienyl, C7H11", "EtCp": "ethylcyclopentadienyl, C7H9"}, "face": "Ru(10-15)", "about": "Part of a network of reactions for the thermal atomic layer deposition of Ru on itself. The slab was cut from the crystal at rev-vdW-DF2's lattice (a = 2.711, c = 4.276 Å), and is 7.2 Å thick, with its lowest 50% of atoms held. It has narrow (0001) terraces, between steps of both close-packed sorts. In rev-vdW-DF2's tests of this slab with Cl, CO and an adatom, a finer k-mesh than the energies' moved an energy of adsorption by up to 0.01 eV (0.6%), a wider cell (where the site was the same) by 0.01 eV (0.6%), and more held layers by 0.13 eV (7.0%), where the percentages are of those energies' mean size.", "method": "Plane-wave PAW DFT in our DFT code. rev-vdW-DF2 made the structures and vibrations, from starts that learned potentials proposed, and r²SCAN+rVV10, optB88-vdW and RPBE are single points on those structures. optB88-vdW is close kin to rev-vdW-DF2, so their agreement shows little. RPBE has no dispersion, so it binds large fragments too weakly, to the slab and to each other. A star marks what is adsorbed. Energies are electronic, with no zero-point energy unless they say so. PET-MAD ran with D3 dispersion. The slab is Ru100, with its lowest 50 atoms held, in a cell of 1.69 nm² by 30 Å, with a dipole correction. Its k-mesh is 2×2 shifted for structures and 2×2 shifted for energies, which are extrapolated from a Gaussian smearing of 0.2 eV. Each energy had a search for lower electronic states. rev-vdW-DF2's also tested for a magnet, and the other methods have spin only where it found one. In a bond or a structure the slab's atoms are marked (s) and the layer's (l), and z is from the slab's highest atom under the layer alone. Atoms count as bonded within 1.22 times the sum of their covalent radii plus 0.1 Å, and hollows of different stacking aren't told apart. Wavenumbers are with the slab held still, so by the reduced mass the stretch of a bond to one of its atoms is too low, by up to about half where that atom is much the lighter. The layer is held still too, so the stretch of a heavy atom's bond to one of its light atoms can be several times too low. The layer's copies are spectators, and whatever the equation names is added to them. Every structure has that same count, which stay whole on the slab but are arranged anew, and its energy is taken against the layer alone, as its own search arranged it, which needn't be the lowest way. What is added can squeeze the spectators into the rest of a small cell, which can cost more than on a wide face at this coverage. Only a metal atom that is added, bare or in a complex, may bond to spectators, and not if one of its ligands is their like. Any other bond to one counts as another species, and so as another step. Whether such a layer would form, or last at a process's temperature, isn't tested here.", "the_layer_alone_in_rev-vdW-DF2": {"copies_by_their_bonds": {"N to 3 Ru": 8, "N to 4 Ru": 2}}, "known_errors": ["Against 9 binding energies of H, O and small molecules on Ru, Rh and Ir, derived from measurements, the mean absolute error was 0.33 eV (29% of the mean size) in rev-vdW-DF2, 0.49 (43%) in r²SCAN+rVV10, 0.33 (29%) in optB88-vdW and 0.29 (25%) in RPBE. In rev-vdW-DF2, all of them were too strong. RPBE's error is mostly that of NH₃ and two alkanes, which it binds too weakly or not at all. In rev-vdW-DF2, 7 differences between them of over 0.2 eV (0.61 on average) were 25% off, and 100% had the right sign. So rev-vdW-DF2 missed our pass mark (0.2 eV and 25%, with differences under 50% off and 85% right in sign). Trends between faces are barely tested. No measured case had a halogen, a precursor or a large ligand, or was on Mo or a compound.", "In all 26 whole reactions that were checked against tabulated enthalpies (of metal halides, carbonyls and RuO₄), all four methods put the way from the gaseous precursor to the film too far uphill, by a mean 1.6 to 1.9 eV a molecule (47% to 57% of the mean size). Their spread doesn't show this error, and how it's shared among the steps is unknown.", "That check is of clean faces. Among spectators only two values were checked, water's binding among O on Ru and CO's barrier to burning among O on Rh (with 0.44 of a layer, against the measured 0.5), and the mean absolute error was 0.18 eV (20% of the mean size) in rev-vdW-DF2, 0.33 (37%) in r²SCAN+rVV10, 0.18 (21%) in optB88-vdW and 0.27 (30%) in RPBE. These are too few for a pass.", "A lower arrangement may exist. A fragment that is no step's reactant has seldom had such a start.", "Of 161 random states and tops on covered faces, a search twice as long from another seed found one lower by over 0.1 eV for 29 (18%), by 1.12 eV at most, and only a higher one for 25. It found one for 1 of the 2 that had none.", "In 14 random cases with no spin in the narrower cells, VASP's r²SCAN+rVV10 gave the saddles' heights over their two ends within 0.008 eV of this program's on average (1.0% of their mean size), and 0.04 eV at worst."], "search": "The learned potential PET-MAD relaxed 56 starts, and then 32 changes to the lowest. The starts brought the free molecule down onto the layer or into a hole in it, or took its poses from the clean face, so a lower form may lie behind a barrier. One more had DFT's state on the clean face, held while the spectators settled. Another learned potential relaxed the lowest again. DFT relaxed 8 of the proposed structures. The given state is from one that was taken from the path of a step.", "reaction": "Ru(EtCp)(dmpd)(g) → Ru(EtCp)(dmpd)*", "its_energy_eV": {"covered": {"rev-vdW-DF2": -2.04, "r²SCAN+rVV10": -2.38, "optB88-vdW": -2.16, "RPBE": 0.65, "range": "3.03 eV, 168% of their mean size (0.34 eV without RPBE)", "signs": "differ, but only by RPBE's"}, "clean": {"r²SCAN+rVV10": -4.7, "optB88-vdW": -4.17, "RPBE": -1.54}}, "rise_from_the_clean_face_eV": {"r²SCAN+rVV10": 2.32, "optB88-vdW": 2.02, "RPBE": 2.19, "signs": "agree"}, "entrance": {"about": "A rough estimate of what it costs to get through the layer. PET-MAD pressed the molecule through the layer onto the slab and lifted it off in several ways, and DFT relaxed only the highest point of the lowest one or two, with the height of its centre held and springs that keep its bonds from stretching far, which can raise it. A point whose layer then moved by over 0.8 Å is passed over, so the easiest way in may be lower. It lay 2.1 Å from the slab. That is no saddle, it includes any rearranging of the layer, and the factor has no entropy. In rev-vdW-DF2 it takes 3.2 eV/Å to hold it there, so it's on a steep slope, and the top lies elsewhere.", "above_the_free_molecule_eV": {"rev-vdW-DF2": 0.75, "r²SCAN+rVV10": 0.24, "optB88-vdW": 0.72, "RPBE": 3.64, "range": "3.40 eV, 254% of their mean size (0.51 eV without RPBE)", "signs": "agree"}, "°C": [200, 300, 400], "log10_Boltzmann_factor": {"rev-vdW-DF2": [-7.9, -6.6, -5.6], "r²SCAN+rVV10": [-2.5, -2.1, -1.8], "optB88-vdW": [-7.7, -6.4, -5.4], "RPBE": [-38.7, -32.0, -27.2], "range": [36.2, 29.9, 25.4], "range_without_RPBE": [5.4, 4.5, 3.8]}}, "in_rev-vdW-DF2": {"bonded": "Ru to 4 Ru; C to 1 Ru (×5); H to 1 Ru", "bonded_on_the_clean_face": "Ru to 3 Ru; C to 1 Ru (×4)", "bonds_to_the_slab_Å": {"Ru1–Ru(s)": [2.48, 2.62, 3.06, 3.07], "C2–Ru(s)": [2.2], "C5–Ru(s)": [2.38], "C10–Ru(s)": [2.15], "C12–Ru(s)": [2.27], "C13–Ru(s)": [2.22], "H14–Ru(s)": [1.95]}, "own_bonds_Å": {"C2–C5": 1.42, "C5–C6": 1.52, "C5–C10": 1.47, "C10–C12": 1.43, "Ru1–C13": 2.18, "C12–C13": 1.51, "C13–H14": 1.17, "C12–C16": 1.51, "C20–C24": 1.54, "Ru1–C27": 2.26, "C24–C27": 1.5, "Ru1–C28": 2.19, "C27–C28": 1.44, "Ru1–C30": 2.18, "C28–C30": 1.44, "Ru1–C32": 2.24, "C30–C32": 1.43, "Ru1–C34": 2.26, "C27–C34": 1.43, "C32–C34": 1.43}, "bader_charge_e": -0.41, "bader_charges_e": {"Ru1": 0.4, "C2": -0.15, "C5": -0.06, "C6": 0.03, "C10": -0.12, "C12": -0.08, "C13": -0.26, "C16": 0.02, "C20": 0.03, "C24": 0.08, "C27": -0.07, "C28": -0.12, "C30": -0.1, "C32": -0.11, "C34": -0.12}, "work_function_eV": {"the_layer_alone": 3.76, "with_it": 3.42}, "wavenumbers_cm-1": "42 50 55 65 70 100 114 128 134 146 173 185 215 219 225 240 267 288 313 320 333 349 359 368 380 393 432 433 514 552 563 584 592 627 643 713 766 774 777 783 810 816 822 841 858 863 890 951 961 961 973 993 1003 1005 1022 1031 1040 1043 1053 1092 1121 1199 1202 1212 1251 1278 1299 1329 1339 1343 1344 1355 1363 1380 1403 1407 1428 1430 1438 1441 1445 1447 1449 1459 1464 2274 2864 2882 2911 2937 2945 2958 2960 2974 2991 3010 3012 3014 3024 3056 3076 3107 3114 3121 3127", "to_the_nearest_spectators_Å": ["H7–H(l) 1.95", "H17–H(l) 2.02", "H35–H(l) 2.11"], "structure_Å": "Ru1 0.00 0.00 1.61; C2 0.34 -6.25 2.00; H3 -0.68 -6.29 1.63; H4 0.68 -7.16 2.52; C5 1.00 -5.03 2.29; C6 2.16 -5.04 3.26; H7 2.50 -6.05 3.50; H8 3.02 -4.45 2.89; H9 1.84 -4.57 4.20; C10 0.51 -3.66 2.04; H11 1.27 -2.88 2.18; C12 -0.85 -3.21 1.99; C13 -1.24 -1.75 2.02; H14 -2.26 -1.71 1.46; H15 -1.65 -1.46 3.00; C16 -1.99 -4.04 2.52; H17 -2.93 -3.76 2.02; H18 -2.12 -3.80 3.60; H19 -1.83 -5.12 2.44; C20 1.15 -0.71 6.13; H21 2.18 -0.31 6.09; H22 0.50 0.08 6.52; H23 1.14 -1.55 6.84; C24 0.70 -1.17 4.73; H25 1.35 -1.98 4.37; H26 -0.32 -1.59 4.80; C27 0.71 -0.04 3.75; C28 -0.31 0.95 3.56; H29 -1.28 0.97 4.06; C30 0.17 1.92 2.62; H31 -0.37 2.80 2.26; C32 1.50 1.54 2.23; H33 2.14 2.07 1.52; C34 1.81 0.33 2.91; H35 2.76 -0.22 2.86; Ru(s) 1.24 -1.42 -0.82; Ru(s) 0.03 0.89 -0.85; Ru(s) -2.37 1.14 0.03; Ru(s) -1.24 -1.24 -0.14; Ru(s) 1.49 -5.95 0.15; Ru(s) 0.01 -3.68 -0.06; H(l) 3.54 -6.60 1.95; H(l) -3.67 -5.60 1.63; H(l) 3.33 -0.29 0.83"}, "run_times": ["a search for a fragment's layers with the learned potential PET-MAD (170 atoms): 4,888 s on 16 vCPUs (AMD EPYC).", "anneals by molecular dynamics, and relaxations with a learned potential, and not DFT (120 atoms): 128 s on one shared H100.", "relaxations with a learned potential, and not DFT, 2 runs (120 to 155 atoms): 1 to 2 s each on one shared H100.", "rev-vdW-DF2 relaxation of a slab in our DFT code, 13 runs (120 to 155 atoms): 234 to 3,200 s each on 16 vCPUs (AMD EPYC, Intel Xeon).", "rev-vdW-DF2 single point on a slab in our DFT code, with a search for lower electronic states, 7 runs (120 to 155 atoms): 76 to 3,100 s each on 16 vCPUs (AMD EPYC, Intel Xeon).", "a search for a fragment's poses with the learned potential PET-MAD (135 atoms): 2,777 s on 16 vCPUs (AMD EPYC).", "a search for a fragment's poses among spectators with the learned potential PET-MAD (155 atoms): 1,837 s on 16 vCPUs (AMD EPYC).", "a search for spectators' places around a held fragment with the learned potential PET-MAD (155 atoms): 156 s on 16 vCPUs (AMD EPYC).", "r²SCAN+rVV10 single point on a slab in our DFT code, with a search for lower electronic states, 4 runs (120 to 155 atoms): 334 to 696 s each on 16 vCPUs (AMD EPYC, Intel Xeon).", "optB88-vdW single point on a slab in our DFT code, with a search for lower electronic states, 4 runs (120 to 155 atoms): 61 to 104 s each on 16 vCPUs (AMD EPYC).", "RPBE single point on a slab in our DFT code, with a search for lower electronic states, 4 runs (120 to 155 atoms): 70 to 112 s each on 16 vCPUs (AMD EPYC, Intel Xeon).", "rev-vdW-DF2 force constants of an adsorbate by finite differences in our DFT code, 6 runs (155 atoms): 1,812 to 4,029 s each on 16 vCPUs (AMD EPYC, Intel Xeon).", "rev-vdW-DF2 relaxation with a molecule's height held in our DFT code, with the learned potential PET-MAD choosing the steps (155 atoms): 475 s on 16 vCPUs (Intel Xeon)."]}